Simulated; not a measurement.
{"formula": "BaCdAs2O7", "space_group": "P-1", "property": "relaxed structure and formation energy", "method": {"name": "r²SCAN", "program": "dft", "known_error": "On oxides and halides in our tests, it missed measured formation enthalpies by 0.07 eV per atom and volumes by 1% on average. Its competing phases and elements may have used any of our builds. Put on one zero, their energies agreed within 0.13 meV per atom in nine of ten, but about one magnetic run in fifty ended in another state."}, "notes": ["A learned potential took the relaxation's first steps, and DFT finished it. No distortion of lower symmetry was looked for, except any that an order of spins or orbitals brings, so the crystal may be unstable against one.", "The hull is built from a list of measured and predicted phases of these elements, in the same method. Most of those were relaxed by a learned potential and then loosely by DFT, which in a few left the potential's cell as it was.", "A label such as As1 counts that element's sites, in the structure's order.", "The formation energy is relative to bcc Ba, hcp Cd, black As (not its usual form) and O₂ molecules.", "Our list of phases has no other structure of this formula, so none was compared.", "The gap in r²SCAN is typically 20 to 30% too narrow, by our tests."], "structure": {"cell": {"a": 5.832, "b": 7.311, "c": 7.751, "alpha": 100.27, "beta": 90.7, "gamma": 97.48}, "sites": [["Ba", "2i", 0.1994, 0.2748, 0.4309], ["Cd", "2i", 0.1862, 0.1647, 0.8979], ["As", "2i", 0.2898, 0.6691, 0.8994], ["As", "2i", 0.3152, 0.777, 0.3144], ["O", "2i", 0.0922, 0.819, 0.891], ["O", "2i", 0.0955, 0.9048, 0.3174], ["O", "2i", 0.2146, 0.4569, 0.7796], ["O", "2i", 0.2841, 0.6161, 0.1138], ["O", "2i", 0.2877, 0.6459, 0.4697], ["O", "2i", 0.4223, 0.098, 0.6757], ["O", "2i", 0.4416, 0.2284, 0.1249]], "relaxed_in": "r²SCAN", "before_relaxation": {"source": "a calculated one from the Materials Project", "space_group": "P-1", "cell": {"a": 5.923, "b": 7.471, "c": 7.901, "alpha": 100.58, "beta": 90.72, "gamma": 97.35}, "sites": [["Ba", "2i", 0.202, 0.2752, 0.4304], ["Cd", "2i", 0.1875, 0.1636, 0.8969], ["As", "2i", 0.2893, 0.6692, 0.8998], ["As", "2i", 0.3134, 0.7762, 0.313], ["O", "2i", 0.0901, 0.8189, 0.8907], ["O", "2i", 0.0936, 0.9062, 0.3179], ["O", "2i", 0.2151, 0.4576, 0.7778], ["O", "2i", 0.2815, 0.6148, 0.1129], ["O", "2i", 0.2858, 0.6453, 0.4679], ["O", "2i", 0.423, 0.0992, 0.6752], ["O", "2i", 0.4408, 0.229, 0.1239]]}}, "values": {"formation_energy_eV_per_atom": -1.873, "energy_above_hull_meV_per_atom": 0, "cohesive_energy_eV_per_atom": 4.48, "band_gap_eV": 3.48, "gap_is_direct": false, "least_direct_gap_eV": 3.56, "density_g_per_cm3": 5.27, "volume_Å3_per_atom": 14.65, "magnetic_order": "none", "dimensions_of_bonding": 3, "is_polar": false, "nearest_neighbours_Å": {"As–O": 1.66, "Cd–O": 2.23, "Ba–O": 2.66}, "neighbours": {"Ba": "9 O at 2.66 to 3.05 Å", "Cd": "6 O at 2.23 to 2.51 Å [CdO₆ octahedron, uneven bonds, angles 78 to 107°]", "As1 and As2": "4 O at 1.66 to 1.77 Å [AsO₄ tetrahedron, angles 101 to 116°]", "O1": "1 As at 1.70 Å, 2 Cd at 2.32 and 2.51 Å and 1 Ba at 2.93 Å", "O2": "1 As at 1.68 Å, 1 Cd at 2.27 Å (As–O–Cd 121°) and 2 Ba at 2.68 and 2.98 Å", "O3, O6 and O7": "1 As at 1.66 to 1.67 Å, 1 Cd at 2.23 to 2.46 Å (As–O–Cd 118 to 124°) and 1 Ba at 2.77 to 2.87 Å", "O4": "2 As at 1.77 Å (127° apart)", "O5": "1 As at 1.66 Å and 3 Ba (1 at 2.66, 1 at 3.03 and 1 at 3.05 Å)"}, "shortest_distances_of_other_pairs_Å": {"Cd–Cd": 3.62, "Ba–Cd": 3.85}, "lowest_mixture_of_other_formulas": [{"formula": "Ba3(AsO4)2", "space_group": "R-3m", "share_of_atoms": 0.394, "formation_energy_eV_per_atom": -2.524, "structure_is_from": "the Materials Project"}, {"formula": "Cd2As2O7", "space_group": "P-1", "share_of_atoms": 0.333, "formation_energy_eV_per_atom": -1.427, "structure_is_by_analogy": true}, {"formula": "CdAs2O6", "space_group": "P-31m", "share_of_atoms": 0.273, "formation_energy_eV_per_atom": -1.408, "structure_is_from": "the Materials Project"}], "energy_above_that_mixture_meV_per_atom": -19}, "notes_on_the_results": {"notes": ["Through its 9 O, Ba shares a face with 1 Cd, edges with 3 Ba, 2 Cd and 2 As, and corners with 2 Ba and 5 As. Through its 6 O, Cd shares a face with 1 Ba, edges with 2 Ba and 1 Cd, and corners with 6 As. Through its 4 O, As1 shares corners with 3 Ba, 4 Cd and 1 As (As–O–As 127°). Through its 4 O, As2 shares edges with 2 Ba, and corners with 2 Ba, 2 Cd and 1 As (As–O–As 127°).", "The Cd₂As₂O₇ in the mixture lies 7 meV per atom below a measured form, which is in space group C2/m (COD 2200093).", "The relaxed crystal is itself among the listed phases, one from the Materials Project, and the Materials Project or the COD lists a sample in its space group.", "No moments survive from a start with parallel spins.", "The band gap is indirect, from a point near k = (−0.02, 0.32, 0.36) to Γ. The least direct gap lies at Γ. Here k is in the reciprocal axes of the conventional cell."]}, "run_times": {"relaxation_and_ground_state": ["The learned potential PET-MAD, first guess at the structure, which DFT may not use (22 atoms): 12 s on 4 vCPUs (AMD EPYC).", "r²SCAN single point, 2 runs (22 atoms): 12 s (36 k-points, spin-polarised) and 16 s (140 k-points) on 16 vCPUs (AMD EPYC).", "r²SCAN relaxation (22 atoms, 36 k-points, 6 steps): 16 s on 16 vCPUs (AMD EPYC).", "r²SCAN single point with band energies, 2 runs (22 atoms, 36 k-points): 11 s (bands at 30 k-points) and 23 s (bands at 140 k-points) on 16 vCPUs (AMD EPYC).", "Together these used 22 vCPU-minutes."]}}